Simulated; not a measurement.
{"formula": "Ca6CuSb2", "space_group": "P-62m", "property": "optical response and colour of a metal", "method": {"name": "r²SCAN+rVV10", "program": "dft", "known_error": "In our tests on 21 metals, its reflectance near 633 nm missed the measured one by 4 percentage points in the median, but by 19 to 28 in copper, TiN and AuAl₂, and in an earlier test by 38 in VN."}, "notes": ["The spectrum is that of independent particles, without local fields or spin–orbit coupling. The free electrons' damping isn't calculated, but taken as 0.1 eV. The transitions between bands are smeared by 0.1 eV, and their lifetimes, which would smooth peaks and dips, are left out.", "A reflectance is a flat surface's at normal incidence, and the colour is that of its mirror reflection in daylight. They and ε are means over polarisations. The film is free-standing and has that mean ε, and the sunlight is AM1.5G. The sphere is far smaller than the wavelength, and a value for a range is a mean over photon energy. The dip is the lowest clear local minimum from 390 to 750 nm, and its place is only rough.", "The lowest plasmon is taken as the first energy at which ε₁ rises through zero with an ε₂ under 2, or under 5 if that zero is sharp. The strongest peak of energy loss can lie far higher. Over 8 eV ε₁ often grazes zero, so the plasmon can be many eV wide, and another zero could have counted. Its energy hasn't been tested against measurement."], "caution": "Some of these results are doubtful; see the notes after them.", "values": {"unscreened_plasma_energy_of_free_electrons_eV": 1.63, "least_unscreened_plasma_energy_over_polarisations_eV": 0.44, "polarisation_of_plasmon_and_onset": "along c", "lowest_plasmon_eV": 11.57, "interband_onset_eV": null, "reflectance_percent": {"450 nm": 32, "550 nm": 24, "633 nm": 45, "650 nm": 45}, "permittivity_at_633_nm": {"ε1": -2.6, "ε2": 8.1}, "dip_in_reflectance": {"wavelength_nm": 520, "reflectance_percent": 17}, "interband_ε2": {"0.5 eV": 15, "0.75 eV": 20, "1 eV": 22, "1.25 eV": 31, "1.5 eV": 15, "2 eV": 7.3, "3 eV": 8.5, "5 eV": 4.2}, "plasmonic_quality_−ε1/ε2_at_633_nm": 0.32, "colour_CIELAB": {"L*": 61, "a*": 27, "b*": -1, "C*": 27}, "sunlight_absorbed_by_an_opaque_piece_percent": 56, "daylight_through_a_10_nm_film_percent": 64, "width_of_hyperbolic_range_eV": 0.15, "absorption_of_a_small_sphere_in_water_um2_per_um3": {"400 to 700 nm": 20, "700 to 1350 nm": 8.6}, "mean_interband_ε2_from_800_to_2500_nm": 22}, "structure": {"cell": {"a": 8.281, "c": 4.541}, "sites": [["Ca", "3f", 0.4116, 0, 0], ["Ca", "3g", 0.7536, 0, 0.5], ["Cu", "1a", 0, 0, 0], ["Sb", "2d", "1/3", "2/3", 0.5]], "relaxed_in": "r²SCAN+rVV10", "starting_structure": "a calculated one from the Alexandria database"}, "ground_state": {"method": "r²SCAN+rVV10", "program": "dft", "energy_above_hull_meV_per_atom": 48, "magnetic_order": "none"}, "notes_on_the_results": {"notes": ["The free electrons' plasma energy is 1.63 eV (0.4 across c and 2.7 along c). The plasmon is given for light polarised along c, where the crystal conducts best. That polarisation's ε₁ first rises through zero at 0.56 eV, but with an ε₂ of 11 that is too damped to count as a plasmon. The lowest zero that is sharp, or has little loss, is the plasmon at 11.57 eV. By axis, the lowest plasmons are: 2.26 eV across c and none under 8 eV (a zero at 0.56 eV is too damped) along c.", "Up to 8 eV, the mean ε₂ of the transitions between bands has local peaks of 33 at 1.2 eV, 9.6 at 2.9 eV and 9.4 at 4.5 eV. For light polarised along c, the ε₂ of the transitions between bands is already over 1 at 0.3 eV, the lowest energy that is looked at, so no onset is given. A clear window, in which it stays under 1 just above the plasmon, is looked for only where the plasmon lies under 5 eV.", "At 633 nm, by axis, ε is −4.3 + 9.6i across c and 1.0 + 5.0i along c. Depending on the polarisation, it reflects 53% across c and 27% along c, a contrast of 26 points.", "Between 0.5 and 5 eV, a small sphere of it in water absorbs with its most prominent peak at 2.17 eV, where its cross-section for each volume is 39 μm² per μm³ and ε is −2.2 + 4.2i for the polarisation that absorbs most. By 5 eV that cross-section has risen further, to 117. The sphere's plasmon needs ε₁ near −3.5 and a small ε₂.", "From 0.3 eV, the lowest energy that is looked at, to 0.45 eV the crystal is hyperbolic: ε₁ is negative for one polarisation and positive for another, and in both larger in size than ε₂. The loss matters least at 0.30 eV, where ε is 36 + 9.9i across c and −54 + 27i along c. Its upper end is set by the negative ε₁, and just beyond it ε is −12 + 12i along c.", "Its free electrons move almost only along one direction. Such a metal often opens a gap by a Peierls distortion, which needs a larger cell or less symmetry than the relaxation allows."]}, "run_times": {"this_property": ["r²SCAN+rVV10 single point with independent-particle optics (9 atoms, 270 k-points, 158 bands, k·p interpolation between the k-points): 1.8 min on 4 vCPUs (AMD EPYC)."]}}